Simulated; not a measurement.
{"material": "amorphous Al₅₁Mg₂₉Y₂₀ oxynitride with 23% N", "nominal_atomic_percent": {"Al": 23.02, "Mg": 13.09, "N": 12.62, "O": 42.24, "Y": 9.03}, "how_its_cells_were_made": "The learned potential PET-MAD-S 1.6 cooled 6 melts of about 103 atoms (starting temperature 3600 to 4000 K) at 80 to 250 K/ps, with its pressure corrected to DFT's, to 45% of their starting temperature, and then to 300 K in a few ps. VASP, in r²SCAN+rVV10 without spin, then relaxed each glass's atoms and volume at 0 K. Springs kept the hot anions from pairing. So fast a quench leaves more disorder than a real glass has, and the composition may really crystallise or unmix.", "cell": "Number 2 of 6. One cell's values scatter about the glass's.", "atoms_in_the_cell": {"Al": 24, "Mg": 14, "N": 13, "O": 44, "Y": 9}, "structure": {"method": "A learned potential's quench, last relaxed in r²SCAN+rVV10 by our DFT code.", "cubic_cell_side_angstrom": 10.795, "positions_angstrom": {"Al": [[7.74, 4.16, 1.75], [4.25, 2.55, 8.56], [2.36, 9.45, 0.3], [4.02, 5.45, 7.55], [2.78, 8.36, 3.5], [10.37, 8.42, 1.25], [5.14, 9.09, 2.26], [5.73, 7.34, 8.05], [3.36, 6.67, 9.82], [1.74, 6.03, 1.57], [1.72, 10.16, 6.19], [10.36, 4.16, 6.31], [10.59, 4.57, 3.41], [10.35, 0.73, 10.78], [1.07, 1.78, 8.04], [7.58, 3.16, 6.99], [8.54, 10.1, 2.75], [2.45, 1.76, 10.79], [0.18, 3.46, 1.08], [8.75, 6.12, 7.87], [5.62, 8.01, 5.29], [4.8, 0.05, 6.58], [7.76, 0.8, 9.21], [1.01, 2.13, 4.82]], "Mg": [[6.19, 0.2, 4.31], [3.48, 0.36, 3.9], [4.71, 3.22, 5.34], [9.71, 6.11, 10.65], [7.63, 9.21, 7.13], [0.7, 6.59, 7.43], [9.42, 3.41, 9.23], [8.75, 1.88, 2.8], [6.53, 4.63, 9.66], [1.5, 4.28, 9.12], [2.74, 3.24, 2.64], [2.23, 5.34, 4.56], [4.05, 10.07, 9.02], [2.88, 7.86, 6.82]], "N": [[1.94, 9.68, 4.39], [7.98, 4.46, 8.23], [0.5, 9.73, 0.36], [1.19, 4.46, 2.22], [6.05, 9.68, 5.92], [0.8, 1.78, 0.85], [0.99, 1.06, 6.34], [2.43, 5.96, 8.37], [4.73, 6.91, 6.55], [0.72, 3.95, 4.92], [9.76, 5.92, 6.35], [9.84, 8.83, 2.99], [2.46, 2.47, 9.09]], "O": [[1.65, 6.84, 5.6], [7.04, 9.35, 2.23], [5.46, 3.01, 9.79], [0.14, 3.38, 7.85], [10.39, 1.43, 3.97], [4.66, 1.21, 5.22], [8.37, 9.91, 8.93], [0.44, 6.94, 0.92], [7.45, 7.32, 7.8], [7.76, 1.47, 7.55], [8.98, 3.14, 5.82], [4.79, 0.93, 8.08], [8.83, 7.88, 0.49], [6.5, 3.7, 5.73], [8.95, 1.75, 10.11], [9.39, 9.45, 6.3], [10.04, 6.91, 8.87], [5.63, 7.63, 1.28], [2.18, 1.68, 3.59], [1.01, 8.75, 7.14], [7.05, 2.59, 1.98], [4.6, 8.12, 3.76], [6.54, 0.25, 10.38], [4.19, 3.75, 7.2], [6.83, 5.23, 2.85], [2.49, 6.7, 3.04], [3.23, 0.14, 10.63], [5.0, 0.03, 2.68], [9.31, 0.39, 1.58], [9.46, 3.64, 2.23], [10.7, 4.36, 10.4], [8.03, 0.46, 4.01], [5.03, 6.03, 9.1], [3.32, 9.87, 6.98], [7.09, 7.3, 4.59], [5.55, 8.81, 8.93], [7.88, 5.15, 0.33], [3.58, 2.57, 1.1], [2.98, 8.39, 9.85], [0.17, 0.57, 8.99], [3.87, 4.36, 3.88], [9.51, 5.95, 3.58], [3.23, 5.9, 0.61], [3.14, 9.08, 1.87]], "Y": [[10.46, 7.87, 5.03], [7.88, 7.22, 2.47], [7.01, 8.95, 10.53], [9.33, 0.79, 5.86], [0.69, 0.12, 2.61], [4.67, 5.95, 2.43], [7.79, 5.3, 5.04], [5.48, 1.63, 0.86], [10.46, 9.21, 8.79]]}}, "density": {"method": "The volume that VASP's r²SCAN+rVV10 gave after the learned potential's quench.", "known_error": "It was 4% from the measured density (root mean square) in 45 oxide glasses and dense films.", "g_per_cm3": 3.53}, "thermal_conductivity": {"method": "Calculated by the harmonic theory of Allen and Feldman, in r²SCAN+rVV10 without spin, by our plane-wave PAW DFT code. That relaxed the cell's atoms again at its volume, to 0.003 eV/Å, and found its force constants by perturbation theory, at 500 eV and Γ. They were interpolated to 4×4×4 wavevectors, with the long-ranged forces of the Born charges. A mode's diffusivity sums its couplings to the others by the heat flux, and we gave that sum's delta function a Gaussian's standard deviation of 1.3 meV, which is four spacings of the lower half of the modes. The modes have Bose–Einstein statistics, and the structure is frozen at every temperature. Anharmonicity, the long free paths of sound waves, any electrons' heat and a film's interfaces are left out.", "known_error": "It usually reads low, and it failed its check on films. For about 55 bulk oxide glasses at room temperature, it gave a median 0.8 of the measured value, and 0.65 to 1.1 for eight in ten. About a quarter of those were measured as diffusivities, which we multiplied by our own heat capacities. For 19 oxide and nitride films the median was 0.8 too, but that range was 0.5 to 1.6, and it predicted the changes between one laboratory's films no better than assuming none. In–Zn and In–Ga–Zn oxides read 0.45 to 0.75, and no oxide of Hf or Zr could be checked. Other temperatures are nearly unchecked, and the cold values can be much lower still, as Si₃N₄'s was at 100 K.", "at_300_k_w_per_m_k": 1.18, "along_x_y_and_z_at_300_k_w_per_m_k": [1.13, 1.24, 1.18], "by_temperature_w_per_m_k": {"100 K": 0.501, "150 K": 0.762, "200 K": 0.951, "250 K": 1.09, "300 K": 1.18, "400 K": 1.3, "500 K": 1.37, "600 K": 1.41}}, "dielectric_response": {"method": "Perturbation theory in r²SCAN+rVV10 by our DFT code, on a shifted 2×2×2 mesh, with the ions' part from the harmonic modes at Γ. One soft mode can dominate that part in a cell.", "known_error": "These weren't themselves checked against measurements. In 356 oxide cells both constants were a median 2% above those of a method in VASP, whose static constant erred by about 25% against measured oxides. That one was 1.6 to 1.8 times too high for five of nine films with much La or Zr, and only 0.4 to 0.6 of the four highest measured constants, those of Nb₂O₅, SrTa₂O₆, LaLuO₃ and a bismuth borate.", "electronic_dielectric_constant": 3.42, "static_dielectric_constant": 10.7, "mean_born_charges_e": {"Al": 2.5, "Mg": 1.98, "N": -2.28, "O": -2.06, "Y": 3.6}}, "notes_on_the_results": {"remarks": ["1 of the 6 melts showed Bragg peaks at first, and ended amorphous only when cooled again, faster."]}, "run_times": ["r²SCAN+rVV10 relaxation, perturbation theory with a field and Allen–Feldman sums in our DFT code (104 atoms): 571 s on 16 vCPUs (AMD EPYC)."]}